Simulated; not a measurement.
{"formula": "ReB2", "space_group": "P6_3/mmc", "property": "relaxed structure and ground state", "method": {"name": "r²SCAN+rVV10", "program": "dft", "spin_orbit_shift_from": {"band gap": "r²SCAN+rVV10+SOC", "formation energy": "r²SCAN+rVV10+SOC"}, "in_general": "The crystal is relaxed with density functional theory in a plane-wave PAW code, using r²SCAN+rVV10, with spin. That is r²SCAN, a meta-GGA functional, with the nonlocal rVV10 term for dispersion forces. DFT starts from a learned potential's guess (PET-MAD or PET-OMat) where that lies near the starting structure, and from the starting structure too where the guess goes far. A few collinear magnetic orders are tried wherever a moment survives, and the relaxation keeps the starting symmetry unless such an order lowers it. All this is at 0 K, for perfectly ordered crystals, without zero-point energy, spin–orbit coupling or a Hubbard U."}, "structure": {"cell": {"a": 2.898, "c": 7.456}, "sites": [["Re", "2c", "1/3", "2/3", 0.25], ["B", "4f", "1/3", "2/3", 0.5481]], "relaxed_in": "r²SCAN+rVV10", "starting_structure": "a measured one from the Crystallography Open Database", "before_relaxation": {"space_group": "P6_3/mmc", "cell": {"a": 2.9, "c": 7.478}, "sites": [["Re", "2c", "1/3", "2/3", 0.25], ["B", "4f", "1/3", "2/3", 0.548]]}}, "values": {"volume_Å3_per_atom": 9.04, "density_g_per_cm3": 12.73, "formation_energy_eV_per_atom": -0.46, "cohesive_energy_eV_per_atom": 7.33, "band_gap_eV": 0.0, "formation_energy_with_spin_orbit_eV_per_atom": -0.434, "band_gap_with_spin_orbit_eV": 0.0, "magnetic_order": "none"}, "measured": ["Measured at an unlisted temperature: a = 2.900 Å and c = 7.478 Å (Acta Crystallographica, 1962; COD 2310090). The relaxed volume is 0.4% smaller. In the measured cell, the relaxed fractional coordinates put every atom within 0.01 Å of its measured place."], "notes_on_the_results": {"notes": ["Relaxed ReB₂: space group P6_3/mmc, 6 atoms in the primitive cell, 9.04 Å³ per atom, 12.73 g/cm³", "Neighbours: Re has 8 B (2 at 2.22 and 6 at 2.25 Å) and 6 Re at 2.90 Å. B has 3 B at 1.82 Å and 4 Re (1 at 2.22 and 3 at 2.25 Å).", "Formation energy: −0.460 eV per atom, from hcp Re (space group P6_3/mmc) and α-rhombohedral B (space group R-3m).", "Magnetism: no moments. No lower state came from starting with parallel spins.", "Band gap (r²SCAN+rVV10): none, so it is a metal. The density of states at the Fermi level, averaged over about 0.1 eV, is 0.20 per eV per atom.", "In r²SCAN+rVV10 it is a metal with spin–orbit coupling and without it. The coupling hardly changes the density of states at the Fermi level.", "In r²SCAN+rVV10 the coupling raises the formation energy by 0.026 eV per atom, to −0.434."]}, "run_times": {"this_calculation": ["r²SCAN+rVV10 single point, 5 runs (6 atoms): from 5 s (720 k-points, light settings) to 14 s (192 k-points, spin-polarised) on 4 vCPUs, summing to 46 s.", "r²SCAN+rVV10 relaxation (6 atoms, 845 k-points, 5 steps): 21 s on 4 vCPUs (AMD EPYC).", "r²SCAN+rVV10 relaxation (6 atoms, 2,023 k-points, 5 steps): 7 s on 16 vCPUs (AMD EPYC).", "r²SCAN+rVV10 single point with band energies (6 atoms, 1,176 k-points, bands at 304 k-points): 6 s on 4 vCPUs (AMD EPYC).", "r²SCAN+rVV10 single point with density of states (6 atoms, 400 k-points, 3,200-point k-mesh for the density of states): 4 s on 4 vCPUs (AMD EPYC).", "r²SCAN+rVV10+SOC single point with density of states (6 atoms, 400 k-points, 3,200-point k-mesh for the density of states): 18 s on 16 vCPUs (AMD EPYC).", "Together these used 12 vCPU-minutes."]}}